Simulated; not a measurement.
{"material": "amorphous SiO₂/largely crystalline HfO₂ with an oxide layer of 50% Ga and 50% Ti", "family": "dipole layers between amorphous silica and largely crystalline hafnia", "design": {"dopant": "Ga", "codopant": "Ti", "share": 50}, "added_cations_1e14_per_cm2": {"Ga": 3.63, "Ti": 3.63}, "method": "Learned potentials made this structure. NEP89 quenched the two films, and PET-MAD relaxed them, and then, with every mass set to 25 u, melted the middle of the stack at 5000 K, held it at 3200 K for 4.5 ps, cooled it to 1400 K in 9 ps and then to 100 K, and relaxed it. r²SCAN at 500 eV (PAW, Γ point, dipole correction) then relaxed it for up to 12 steps, towards 0.12 eV/Å. Atoms tagged 0 stayed where the potentials put them, and those tagged 2 moved as one body. The undoped stacks' and crystalline oxides' values were calculated beforehand in the DFT code, with the same PAW files. A threshold shift is the vacuum step of a blank, which is the same stack with a layer of HfO₂, less this stack's.", "check_against_measurements": "This method missed its check: for six elements, differences between mean shifts were 0.32 V off, where 0.25 was allowed and predicting no change gives 0.44. That supports a large change's direction, and not its size. The other quantities are unchecked. No measured shift was compared for Ga. Measured with Ti alone, in other stacks: about +0.25 V for 1 nm of its oxide (Maeng et al., Applied Physics Letters 96, 082905, 2010).", "limits": "There is no silicon channel, gate metal or fixed charge, and the layer was put at the interface by hand. The potentials have no explicit long-range electrostatics. PET-MAD's energies favour large dipoles more than r²SCAN's do, so it probably exaggerates differences between layers. The slab's free faces can set its gap. The melt's height is fixed by an assumed volume for each oxide, which the added thickness mostly repeats.", "note": "This is one small glass. Its step scatters from glass to glass by 0.6 to 1.2 V, depending on the layer, so only the mean of many is a prediction. A state's shares are as the DFT code divides it among the atoms, and another division would give other shares.", "zero_of_the_shifts": "The blank only adds HfO₂ to HfO₂, which should shift nothing, yet its vacuum step lies 0.26 ± 0.05 V from that of the stack with no layer, for an unknown cause. So the zero of these shifts is unsure by about that much, and those from the blank were mostly more negative than the measured ones.", "threshold_shift_of_all_cells_V": {"mean": 0.102, "standard_error": 0.063, "cells": 127, "mean_from_the_stack_with_no_layer": 0.364}, "r2SCAN": {"vacuum_step_hafnia_less_silica_eV": -0.411, "slab_gap_eV": 2.507, "highest_filled_state_shares": {"Si": 0.0, "O": 0.96, "Hf": 0.04, "Ga": 0.0, "Ti": 0.0}, "lowest_empty_state_shares": {"Si": 0.01, "O": 0.19, "Hf": 0.01, "Ga": 0.0, "Ti": 0.79}, "threshold_shift_V": -1.61, "largest_force_left_eV_per_angstrom": 0.118, "dopants": {"Ga": {"effective_coordination_number": 4.02, "oxygen_bond_angstrom": 1.854, "share_of_its_oxygens_on_Si": 0.62, "share_of_its_oxygens_on_Hf": 0.46}, "Ti": {"effective_coordination_number": 4.3, "oxygen_bond_angstrom": 1.874, "share_of_its_oxygens_on_Si": 0.41, "share_of_its_oxygens_on_Hf": 0.59}}, "Si_O_Si_bridges": 40, "oxygens_on_one_Si": 16, "O_O_bonds": 0}, "structure_from_the_learned_potentials": {"cell_angstrom": [10.5, 10.5, 29.0], "elements": "Si O O Si O O Si O O O O O O O O O O O Si Si O Si O O O O Si Si O O Si O O Si Si O Si O Si Si O O O O Si Si O O O O O O O Si Si O O O Si Si Si O O Si O O O Si O O O Si O Hf Hf O Hf O O O Hf O O Hf O O O O O O Hf Hf Hf O O O O Hf O Hf Hf O O Hf Hf O O Hf O Hf Hf O Hf O Hf O Hf O O O O O Hf O O Hf O O O Hf O O O O O O O O O O O Hf O Hf O O O Ga O O O O O Ga Ti O Ti Ti O O O O Ga Ti Ga O", "tags": "1101100101110010011011110110010001000101000001111001001000110110100010101112221221122122211212112222111212211222211211112211221211212112212211121111111111111111111111", "positions_angstrom": [[5.307, 9.351, 14.0], [3.255, 6.693, 9.954], [6.627, 9.704, 5.565], [2.698, 2.62, 15.155], [9.741, 6.537, 12.608], [6.718, 4.893, 7.759], [4.509, 2.993, 8.472], [5.877, 2.957, 9.343], [7.6, 8.615, 7.857], [9.21, 0.749, 12.815], [8.497, 4.212, 12.9], [6.47, 8.375, 10.378], [5.556, 5.339, 5.422], [1.045, 4.351, 6.083], [4.038, 8.259, 11.718], [8.348, 3.036, 8.422], [1.243, 9.675, 5.696], [7.615, 4.734, 10.316], [2.364, 3.637, 12.171], [0.204, 8.68, 6.472], [1.768, 7.403, 12.277], [5.268, 9.178, 11.15], [2.32, 2.751, 13.54], [1.664, 8.871, 10.211], [4.457, 6.346, 7.541], [7.64, 0.056, 9.879], [2.704, 7.838, 10.941], [7.862, 9.688, 6.642], [9.864, 2.401, 6.385], [1.354, 4.92, 12.146], [4.021, 10.445, 8.582], [7.293, 3.114, 5.974], [2.915, 6.08, 5.449], [0.584, 2.692, 9.961], [3.371, 5.82, 8.604], [4.822, 3.277, 6.893], [7.117, 3.914, 9.003], [10.43, 1.225, 10.038], [1.555, 5.878, 6.338], [0.585, 6.28, 11.784], [3.652, 4.265, 9.022], [3.831, 10.454, 5.461], [1.917, 5.953, 7.919], [3.85, 1.557, 8.671], [6.113, 4.17, 6.42], [10.302, 0.392, 14.053], [0.411, 6.715, 10.206], [2.663, 6.374, 17.617], [5.651, 10.005, 12.503], [1.891, 1.73, 6.314], [5.171, 9.845, 7.6], [4.224, 3.234, 15.18], [8.015, 0.734, 7.13], [0.844, 2.901, 6.819], [8.579, 3.881, 11.304], [9.223, 9.119, 5.964], [2.683, 10.059, 7.746], [0.941, 3.118, 8.432], [0.25, 8.27, 9.578], [7.716, 8.995, 9.484], [2.395, 0.167, 6.259], [1.912, 2.743, 10.898], [9.386, 10.031, 15.09], [8.362, 2.306, 6.951], [5.816, 5.089, 14.455], [4.749, 7.971, 5.542], [0.517, 7.113, 6.081], [4.431, 6.442, 5.927], [9.215, 8.571, 10.056], [0.293, 8.938, 8.079], [10.036, 3.786, 10.63], [5.069, 9.499, 6.001], [0.89, 7.781, 15.411], [9.011, 1.993, 19.34], [6.364, 5.143, 19.431], [3.73, 9.083, 21.759], [4.847, 7.335, 22.048], [6.212, 0.332, 23.52], [8.24, 2.345, 15.183], [3.728, 5.588, 21.759], [4.845, 0.334, 22.045], [0.199, 1.794, 14.728], [6.197, 2.526, 13.744], [7.51, 9.077, 23.148], [3.73, 2.086, 21.757], [0.221, 7.354, 19.82], [8.98, 5.581, 21.759], [6.256, 2.078, 21.561], [8.654, 0.328, 23.57], [4.845, 3.686, 19.959], [5.863, 1.965, 19.102], [2.262, 9.082, 23.152], [7.283, 6.386, 16.756], [3.406, 3.836, 23.571], [8.697, 7.084, 15.334], [2.691, 1.142, 15.84], [8.654, 3.826, 23.569], [4.844, 3.836, 22.045], [8.659, 7.33, 23.576], [7.507, 2.077, 23.146], [0.61, 5.349, 19.308], [5.818, 7.829, 13.903], [0.109, 5.27, 17.356], [2.259, 2.084, 23.147], [1.594, 5.799, 16.068], [0.963, 3.834, 23.521], [8.981, 9.077, 21.759], [0.814, 9.286, 19.366], [6.114, 4.674, 17.382], [10.098, 7.329, 22.051], [10.094, 3.829, 22.046], [1.01, 9.072, 21.568], [7.51, 5.578, 23.148], [5.008, 9.66, 17.558], [4.115, 7.637, 18.093], [3.411, 7.336, 23.578], [2.859, 2.417, 19.794], [5.003, 6.849, 19.625], [6.169, 1.715, 16.959], [9.783, 2.355, 17.61], [6.258, 9.076, 21.564], [6.218, 7.33, 23.522], [3.28, 0.406, 17.585], [1.736, 3.674, 15.972], [6.213, 3.832, 23.52], [2.259, 5.584, 23.151], [8.152, 4.69, 15.766], [1.006, 2.078, 21.563], [2.139, 4.148, 19.417], [9.974, 3.264, 15.937], [6.257, 5.579, 21.563], [6.096, 10.206, 15.133], [1.007, 5.578, 21.566], [1.019, 9.877, 13.628], [7.73, 8.77, 16.957], [3.405, 0.335, 23.57], [8.979, 2.077, 21.756], [3.675, 9.229, 14.384], [0.968, 7.329, 23.526], [0.964, 0.334, 23.521], [10.052, 0.314, 19.965], [6.442, 3.331, 15.786], [4.598, 0.674, 19.952], [10.095, 0.328, 22.046], [7.932, 2.37, 11.409], [0.048, 5.024, 14.695], [3.0, 6.563, 14.657], [4.909, 3.777, 13.464], [7.47, 0.728, 18.785], [5.346, 7.089, 16.544], [7.402, 3.35, 19.443], [7.752, 6.324, 18.609], [1.884, 0.855, 18.961], [4.827, 6.598, 14.777], [9.49, 8.668, 16.202], [2.657, 9.017, 18.441], [6.596, 10.279, 16.914], [2.055, 8.386, 14.109], [3.895, 4.162, 12.062], [9.985, 3.839, 19.956], [10.414, 9.153, 17.621], [4.397, 10.015, 10.065], [7.953, 2.193, 13.362], [9.047, 5.691, 14.136], [8.892, 0.854, 10.879], [3.945, 2.207, 18.094]]}, "structure_after_r2SCAN": {"cell_angstrom": [10.5, 10.5, 29.0], "elements": "Si O O Si O O Si O O O O O O O O O O O Si Si O Si O O O O Si Si O O Si O O Si Si O Si O Si Si O O O O Si Si O O O O O O O Si Si O O O Si Si Si O O Si O O O Si O O O Si O Hf Hf O Hf O O O Hf O O Hf O O O O O O Hf Hf Hf O O O O Hf O Hf Hf O O Hf Hf O O Hf O Hf Hf O Hf O Hf O Hf O O O O O Hf O O Hf O O O Hf O O O O O O O O O O O Hf O Hf O O O Ga O O O O O Ga Ti O Ti Ti O O O O Ga Ti Ga O", "tags": "1101100101110010011011110110010001000101000001111001001000110110100010101112221221122122211212112222111212211222211211112211221211212112212211121111111111111111111111", "positions_angstrom": [[5.427, 9.316, 13.96], [3.297, 6.73, 9.925], [6.627, 9.704, 5.565], [2.831, 2.546, 15.01], [9.763, 6.385, 12.449], [6.718, 4.893, 7.759], [4.509, 2.993, 8.472], [5.876, 2.96, 9.336], [7.6, 8.615, 7.857], [9.312, 0.624, 12.68], [8.564, 4.06, 12.86], [6.446, 8.346, 10.361], [5.556, 5.339, 5.422], [1.045, 4.351, 6.083], [4.002, 8.28, 11.734], [8.348, 3.036, 8.422], [1.243, 9.675, 5.696], [7.654, 4.687, 10.324], [2.478, 3.571, 12.045], [0.204, 8.68, 6.472], [1.767, 7.333, 12.212], [5.258, 9.163, 11.142], [2.447, 2.694, 13.407], [1.645, 8.876, 10.213], [4.457, 6.346, 7.541], [7.636, 0.023, 9.841], [2.697, 7.842, 10.916], [7.862, 9.688, 6.642], [9.864, 2.401, 6.385], [1.479, 4.863, 11.982], [4.021, 10.445, 8.582], [7.293, 3.114, 5.974], [2.915, 6.08, 5.449], [0.623, 2.617, 9.934], [3.371, 5.82, 8.604], [4.822, 3.277, 6.893], [7.117, 3.914, 9.003], [10.469, 1.15, 9.934], [1.555, 5.878, 6.338], [0.638, 6.19, 11.67], [3.652, 4.265, 9.022], [3.831, 10.454, 5.461], [1.917, 5.953, 7.919], [3.85, 1.557, 8.671], [6.113, 4.17, 6.42], [10.434, 0.295, 13.904], [0.442, 6.685, 10.109], [2.788, 6.249, 17.435], [5.669, 10.01, 12.459], [1.891, 1.73, 6.314], [5.171, 9.845, 7.6], [4.347, 3.187, 15.04], [8.015, 0.734, 7.13], [0.844, 2.901, 6.819], [8.619, 3.782, 11.266], [9.223, 9.119, 5.964], [2.683, 10.059, 7.746], [0.941, 3.118, 8.432], [0.248, 8.257, 9.568], [7.704, 8.962, 9.483], [2.395, 0.167, 6.259], [1.975, 2.639, 10.821], [9.518, 9.94, 14.941], [8.362, 2.306, 6.951], [5.964, 5.038, 14.273], [4.749, 7.971, 5.542], [0.517, 7.113, 6.081], [4.431, 6.442, 5.927], [9.21, 8.539, 10.049], [0.293, 8.938, 8.079], [10.082, 3.702, 10.61], [5.069, 9.499, 6.001], [1.01, 7.68, 15.244], [9.12, 1.844, 19.143], [6.47, 4.99, 19.244], [3.839, 8.907, 21.543], [4.957, 7.158, 21.832], [6.322, 0.155, 23.304], [8.324, 2.207, 15.068], [3.838, 5.412, 21.543], [4.954, 0.157, 21.829], [0.306, 1.718, 14.539], [6.271, 2.432, 13.6], [7.62, 8.901, 22.932], [3.839, 1.909, 21.541], [0.334, 7.193, 19.603], [9.09, 5.404, 21.544], [6.366, 1.901, 21.346], [8.764, 0.151, 23.354], [4.952, 3.534, 19.749], [5.942, 1.821, 18.922], [2.372, 8.905, 22.936], [7.398, 6.257, 16.598], [3.515, 3.659, 23.356], [8.81, 6.966, 15.191], [2.819, 1.059, 15.65], [8.764, 3.65, 23.353], [4.954, 3.66, 21.829], [8.769, 7.153, 23.36], [7.617, 1.9, 22.93], [0.728, 5.189, 19.117], [5.941, 7.8, 13.758], [0.22, 5.136, 17.167], [2.369, 1.907, 22.932], [1.716, 5.695, 15.896], [1.073, 3.658, 23.305], [9.091, 8.901, 21.543], [0.937, 9.131, 19.175], [6.205, 4.568, 17.198], [10.208, 7.153, 21.835], [10.204, 3.652, 21.83], [1.12, 8.896, 21.352], [7.62, 5.402, 22.932], [5.142, 9.534, 17.391], [4.24, 7.513, 17.923], [3.521, 7.16, 23.362], [2.933, 2.239, 19.601], [5.103, 6.703, 19.444], [6.26, 1.613, 16.806], [9.906, 2.196, 17.418], [6.368, 8.899, 21.348], [6.327, 7.153, 23.306], [3.392, 0.253, 17.379], [1.849, 3.582, 15.811], [6.323, 3.656, 23.304], [2.369, 5.408, 22.935], [8.279, 4.565, 15.63], [1.116, 1.901, 21.348], [2.25, 3.978, 19.193], [10.08, 3.159, 15.778], [6.367, 5.403, 21.347], [6.285, 10.166, 15.023], [1.117, 5.401, 21.35], [1.172, 9.803, 13.501], [7.851, 8.646, 16.805], [3.515, 0.159, 23.354], [9.089, 1.9, 21.54], [3.817, 9.162, 14.43], [1.078, 7.152, 23.311], [1.074, 0.157, 23.305], [10.152, 0.149, 19.745], [6.53, 3.204, 15.639], [4.679, 0.51, 19.738], [10.205, 0.152, 21.83], [7.979, 2.273, 11.316], [0.165, 4.934, 14.522], [3.133, 6.485, 14.496], [5.031, 3.729, 13.317], [7.567, 0.567, 18.563], [5.471, 6.98, 16.383], [7.504, 3.193, 19.24], [7.866, 6.172, 18.44], [1.976, 0.695, 18.736], [4.962, 6.539, 14.609], [9.592, 8.55, 16.028], [2.765, 8.867, 18.234], [6.756, 10.174, 16.833], [2.201, 8.315, 14.015], [4.01, 4.083, 11.909], [10.096, 3.671, 19.74], [10.545, 9.0, 17.426], [4.387, 9.991, 10.053], [8.013, 2.018, 13.27], [9.133, 5.561, 14.011], [8.952, 0.766, 10.795], [4.032, 2.044, 17.909]]}, "run_times": ["melt and quench of 2 cells with the learned potential PET-MAD, 64 runs (166 atoms): 3,446 to 5,649 s each on 4 vCPUs (AMD EPYC).", "r²SCAN relaxation, 128 runs (166 atoms): 92 to 744 s each on 16 vCPUs (AMD EPYC, Intel Xeon).", "HSE06 single point, 4 runs (166 atoms): 446 to 1,304 s each on 16 vCPUs (AMD EPYC, Intel Xeon)."]}